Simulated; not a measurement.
{"formula": "AuBiAs", "space_group": "P3m1", "property": "Bader charges", "method": {"name": "r²SCAN, with Bader's analysis of the density", "program": "our DFT code", "known_error": "In our tests on over 100 crystals, our DFT code's and VASP's mean charges of an element differed by 0.01 e in the median, and by about 0.3 e at most, in perchlorates, where our DFT code's match a calculation with all the electrons."}, "notes": ["A Bader charge is not an oxidation state: in a salt it's usually smaller, and in an alloy it also counts how the atoms share the space.", "Our own script averages the atoms' charges, and gives any maximum of the density on a bond between two like atoms of a non-metal or metalloid to those atoms.", "Electrons between the atoms, as in an electride, count as an atom's unless the density has a maximum there.", "The values leave out spin–orbit coupling."], "structure": {"cell": {"a": 4.092, "c": 4.873}, "sites": [["Au", "1a", 0, 0, 0], ["Bi", "1b", "1/3", "2/3", 0.3413], ["As", "1c", "2/3", "1/3", 0.7572]], "relaxed_in": "r²SCAN", "starting_structure": "a calculated one from the Alexandria database"}, "values": {"mean_charges_e": {"Au": -0.47, "Bi": 0.67, "As": -0.2}, "mean_basin_volumes_Å3": {"Au": 23.1, "Bi": 25.4, "As": 22.1}}, "ground_state": {"method": "r²SCAN", "program": "our DFT code", "energy_above_hull_meV_per_atom": 84, "magnetic_order": "none"}, "run_times": {"this_property": ["Our DFT code, r²SCAN single point with Bader charges (3 atoms, 3,584 k-points): 16 s on 4 vCPUs (AMD EPYC)."]}}